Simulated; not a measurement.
{"formula": "Au3Sn2Bi2", "space_group": "C2/m", "property": "relaxed structure and formation energy", "method": {"name": "r²SCAN+rVV10", "program": "dft"}, "notes": ["A learned potential took the relaxation's first steps, and DFT finished it. No distortion of lower symmetry was looked for, except any that an order of spins or orbitals brings, so the crystal may be unstable against one.", "The values with spin–orbit coupling rest on a further run, with no atom moved. All the others leave it out.", "The hull is built from a list of measured and predicted phases of these elements, in the same method. Most of those were relaxed by a learned potential and then loosely by DFT, which in a few left the potential's cell as it was.", "In our tests the cohesive energies of 22 transition metals missed by 0.4 eV per atom on average, and a compound carries its elements' errors in proportion.", "Without spin–orbit coupling, which lowers free atoms of Tl, Pb, Bi and Po, the cohesive energy is too high.", "The states at the Fermi level are averaged over about 0.1 eV.", "A label such as Au1 counts that element's sites, in the structure's order.", "The formation energy is relative to fcc Au, grey Sn and rhombohedral Bi.", "Our list of phases has no other structure of this formula, so none was compared."], "structure": {"cell": {"a": 12.854, "b": 4.321, "c": 7.494, "beta": 121.02}, "sites": [["Au", "2a", 0, 0, 0], ["Au", "4i", 0.2603, 0, 0.2588], ["Sn", "4i", 0.3649, 0, 0.0194], ["Bi", "4i", 0.1178, 0, 0.4722]], "relaxed_in": "r²SCAN+rVV10", "before_relaxation": {"source": "a calculated one from the Alexandria database", "space_group": "C2/m", "cell": {"a": 13.031, "b": 4.408, "c": 7.63, "beta": 121.55}, "sites": [["Au", "2a", 0, 0, 0], ["Au", "4i", 0.2619, 0, 0.2613], ["Sn", "4i", 0.3647, 0, 0.0194], ["Bi", "4i", 0.1171, 0, 0.4695]]}}, "values": {"formation_energy_eV_per_atom": -0.054, "energy_above_hull_meV_per_atom": 24, "cohesive_energy_eV_per_atom": 3.41, "band_gap_eV": 0.0, "states_at_fermi_level_per_eV_per_atom": 0.35, "unenhanced_sommerfeld_coefficient_mJ_per_K2_per_mol_of_atoms": 0.82, "density_g_per_cm3": 11.6, "volume_Å3_per_atom": 25.48, "magnetic_order": "none", "formation_energy_with_spin_orbit_eV_per_atom": -0.053, "band_gap_with_spin_orbit_eV": 0.0, "states_at_fermi_level_with_spin_orbit_per_eV_per_atom": 0.27, "dimensions_of_bonding": 3, "is_polar": false, "nearest_neighbours_Å": {"Au–Sn": 2.74, "Au–Bi": 2.82}, "neighbours": {"Au1": "4 Sn at 2.82 Å, 2 Au at 2.88 Å and 2 Bi at 3.05 Å", "Au2": "3 Sn (1 at 2.74 and 2 at 2.85 Å), 3 Bi (2 at 2.82 and 1 at 2.99 Å) and 1 Au at 2.88 Å", "Sn": "5 Au (1 at 2.74, 2 at 2.82 and 2 at 2.85 Å)", "Bi": "4 Au (2 at 2.82, 1 at 2.99 and 1 at 3.05 Å) and 1 Bi at 3.26 Å"}, "shortest_distances_of_other_pairs_Å": {"Sn–Sn": 3.55, "Sn–Bi": 3.67}, "lowest_mixture_of_other_formulas": [{"formula": "AuSn", "space_group": "P6_3/mmc", "share_of_atoms": 0.571, "formation_energy_eV_per_atom": -0.135, "structure_is_from": "the Materials Project"}, {"formula": "AuBi2", "space_group": "Pa-3", "share_of_atoms": 0.429, "formation_energy_eV_per_atom": -0.003, "structure_is_by_analogy": true}], "energy_above_that_mixture_meV_per_atom": 24}, "notes_on_the_results": {"notes": ["No lower state came from starting with parallel spins."], "on_the_method": {"known_error": "On compounds with a large volume per atom in our tests, it missed measured formation enthalpies by 0.06 eV per atom and volumes by 1.7% on average. Its competing phases and elements may have used any of our builds. Put on one zero, their energies agreed within 0.13 meV per atom in nine of ten, but about one magnetic run in fifty ended in another state."}}, "run_times": {"relaxation_and_ground_state": ["The learned potential PET-MAD, first guess at the structure, which DFT may not use (7 atoms): 14 s on 4 vCPUs (AMD EPYC).", "r²SCAN+rVV10 single point, 2 runs (7 atoms): 10 s (48 k-points, spin-polarised) and 12 s (192 k-points, light settings) on 4 vCPUs (AMD EPYC).", "r²SCAN+rVV10 single point, 3 runs (7 atoms): from 8 s (192 k-points, spin-polarised, light settings) to 11 s (576 k-points) on 16 vCPUs (AMD EPYC), summing to 27 s.", "r²SCAN+rVV10 relaxation, 2 runs (7 atoms): 13 s (225 k-points, 6 steps) and 19 s (576 k-points, 4 steps) on 16 vCPUs (AMD EPYC).", "r²SCAN+rVV10 single point with band energies (7 atoms, 270 k-points, bands at 362 k-points): 15 s on 16 vCPUs (AMD EPYC).", "r²SCAN+rVV10 single point with density of states (7 atoms, 108 k-points, 864-point k-mesh for the density of states): 10 s on 16 vCPUs (AMD EPYC).", "r²SCAN+rVV10+SOC single point with density of states (7 atoms, 108 k-points, 864-point k-mesh for the density of states): 33 s on 16 vCPUs (AMD EPYC).", "Together these used 34 vCPU-minutes."]}}